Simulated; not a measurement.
{"material": "amorphous Hf₈₂Sc₁₂Si₆ oxynitride with 30% N", "nominal_atomic_percent": {"Hf": 30.52, "N": 18.83, "O": 43.95, "Sc": 4.47, "Si": 2.23}, "how_its_cells_were_made": "The learned potential PET-MAD-S 1.6 cooled 6 melts of about 100 atoms (starting temperature 4300 to 4500 K) at 95 to 880 K/ps, with its pressure corrected to DFT's, to 45% of their starting temperature, and then to 300 K in a few ps. VASP, in r²SCAN+rVV10 without spin, then relaxed each glass's atoms and volume at 0 K. Springs kept the hot anions from pairing. So fast a quench leaves more disorder than a real glass has, and the composition may really crystallise or unmix.", "cell": "Number 6 of 6. One cell's values scatter about the glass's.", "atoms_in_the_cell": {"Hf": 30, "N": 18, "O": 43, "Sc": 4, "Si": 2}, "structure": {"method": "A learned potential's quench, last relaxed in r²SCAN+rVV10 by our DFT code.", "cubic_cell_side_angstrom": 10.69, "positions_angstrom": {"Hf": [[10.24, 9.25, 6.46], [3.09, 1.34, 3.53], [3.78, 1.43, 0.45], [3.15, 9.02, 5.89], [3.5, 9.14, 9.87], [2.3, 3.55, 8.31], [6.74, 3.68, 6.75], [5.12, 9.5, 2.55], [9.07, 2.78, 3.93], [8.15, 9.82, 3.22], [0.83, 0.73, 8.88], [8.24, 0.92, 7.04], [3.22, 4.05, 2.32], [8.3, 6.49, 7.99], [5.37, 3.81, 9.66], [6.73, 9.08, 6.04], [1.15, 1.26, 5.7], [2.75, 7.54, 2.53], [4.46, 1.01, 7.7], [10.52, 7.99, 2.2], [8.88, 6.46, 4.84], [6.28, 4.22, 1.91], [1.02, 4.73, 4.45], [5.12, 6.61, 4.5], [6.03, 7.28, 0.62], [8.65, 2.44, 9.99], [0.45, 3.35, 0.97], [1.01, 6.98, 7.96], [3.88, 3.86, 5.52], [10.12, 3.96, 7.21]], "N": [[2.27, 2.22, 1.61], [6.26, 10.62, 7.25], [6.89, 8.84, 1.75], [10.32, 0.62, 7.15], [2.69, 7.15, 9.32], [9.91, 7.17, 6.38], [4.8, 5.74, 10.17], [7.71, 2.26, 5.6], [4.59, 0.71, 2.21], [4.59, 3.44, 0.9], [9.48, 4.2, 0.13], [2.28, 1.61, 7.44], [2.22, 0.05, 10.34], [10.55, 3.0, 5.43], [2.29, 2.99, 4.56], [4.18, 8.34, 1.07], [3.97, 8.33, 3.96], [8.52, 9.97, 5.53]], "O": [[3.22, 5.45, 4.21], [0.42, 8.88, 8.33], [8.52, 3.0, 8.07], [1.22, 9.75, 5.59], [2.12, 4.56, 10.09], [7.0, 7.23, 4.86], [5.53, 8.17, 9.45], [4.96, 7.74, 6.37], [6.52, 5.35, 8.14], [8.16, 0.57, 9.21], [1.35, 4.79, 6.86], [1.28, 0.57, 3.59], [7.99, 6.67, 9.98], [9.16, 8.02, 3.63], [1.17, 4.46, 2.47], [10.47, 1.46, 10.61], [4.95, 0.13, 9.74], [5.65, 4.91, 5.46], [10.06, 6.73, 0.82], [7.27, 3.5, 3.36], [7.98, 1.1, 3.2], [0.4, 2.92, 8.72], [3.82, 2.49, 9.27], [10.11, 5.69, 8.49], [7.56, 5.75, 1.43], [1.55, 8.95, 1.83], [9.77, 9.91, 1.97], [4.67, 3.13, 3.54], [5.04, 2.33, 6.03], [10.21, 2.28, 2.34], [5.32, 5.95, 2.54], [7.68, 8.38, 7.77], [6.09, 2.49, 8.25], [8.39, 5.01, 6.41], [3.46, 0.34, 5.28], [2.2, 7.37, 6.47], [7.0, 3.26, 0.11], [9.68, 4.89, 3.91], [1.0, 6.9, 3.48], [6.21, 10.11, 4.25], [3.57, 9.73, 7.78], [3.95, 4.57, 7.55], [2.85, 5.91, 1.33]], "Sc": [[4.76, 6.6, 8.18], [6.26, 1.66, 4.18], [6.69, 9.86, 9.12], [0.72, 0.38, 1.62]], "Si": [[8.85, 5.74, 0.38], [3.1, 5.89, 10.4]]}}, "density": {"method": "The volume that VASP's r²SCAN+rVV10 gave after the learned potential's quench.", "known_error": "It was 4% from the measured density (root mean square) in 45 oxide glasses and dense films.", "g_per_cm3": 8.88}, "thermal_conductivity": {"method": "Calculated by the harmonic theory of Allen and Feldman, in r²SCAN+rVV10 without spin, by our plane-wave PAW DFT code. That relaxed the cell's atoms again at its volume, to 0.003 eV/Å, and found its force constants by perturbation theory, at 500 eV and Γ. They were interpolated to 4×4×4 wavevectors, with the long-ranged forces of the Born charges. A mode's diffusivity sums its couplings to the others by the heat flux, and we gave that sum's delta function a Gaussian's standard deviation of 1.2 meV, which is four spacings of the lower half of the modes. The modes have Bose–Einstein statistics, and the structure is frozen at every temperature. Anharmonicity, the long free paths of sound waves, any electrons' heat and a film's interfaces are left out.", "known_error": "It usually reads low, and it failed its check on films. For about 55 bulk oxide glasses at room temperature, it gave a median 0.8 of the measured value, and 0.65 to 1.1 for eight in ten. About a quarter of those were measured as diffusivities, which we multiplied by our own heat capacities. For 19 oxide and nitride films the median was 0.8 too, but that range was 0.5 to 1.6, and it predicted the changes between one laboratory's films no better than assuming none. In–Zn and In–Ga–Zn oxides read 0.45 to 0.75, and no oxide of Hf or Zr could be checked. Other temperatures are nearly unchecked, and the cold values can be much lower still, as Si₃N₄'s was at 100 K.", "cautions": ["Some of these results are doubtful; see the notes after them."], "at_300_k_w_per_m_k": 0.813, "along_x_y_and_z_at_300_k_w_per_m_k": [0.886, 0.794, 0.759], "by_temperature_w_per_m_k": {"100 K": 0.392, "150 K": 0.543, "200 K": 0.662, "250 K": 0.75, "300 K": 0.813, "400 K": 0.893, "500 K": 0.938, "600 K": 0.965}, "notes_on_the_results": {"cautions": ["In this cell, some interpolated modes away from Γ are imaginary, and are left out."]}}, "dielectric_response": {"method": "Perturbation theory in r²SCAN+rVV10 by our DFT code, on a shifted 2×2×2 mesh, with the ions' part from the harmonic modes at Γ. One soft mode can dominate that part in a cell.", "known_error": "These weren't themselves checked against measurements. In 356 oxide cells both constants were a median 2% above those of a method in VASP, whose static constant erred by about 25% against measured oxides. That one was 1.6 to 1.8 times too high for five of nine films with much La or Zr, and only 0.4 to 0.6 of the four highest measured constants, those of Nb₂O₅, SrTa₂O₆, LaLuO₃ and a bismuth borate.", "electronic_dielectric_constant": 5.24, "static_dielectric_constant": 25.2, "mean_born_charges_e": {"Hf": 4.87, "N": -3.22, "O": -2.59, "Sc": 3.93, "Si": 3.71}}, "notes_on_the_results": {"remarks": ["2 of the 6 melts showed Bragg peaks at first, and ended amorphous only when cooled again, faster."]}, "run_times": ["r²SCAN+rVV10 relaxation, perturbation theory with a field and Allen–Feldman sums in our DFT code (97 atoms): 587 s on 16 vCPUs (AMD EPYC)."]}